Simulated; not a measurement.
{"series": "Responses to fields and strains: ZrO2 with n Sr on cation sites and n anion vacancies, in a cell of 32 formula units, as a (001) film at 0% strain", "what_changes": "the number n", "about": "These values are gathered from the members' own records, and the series may have further members that aren't given here. A pair of members is compared in the methods that have both. The methods disagree on it if two put it in opposite orders, each by more than any stated margin, and it's otherwise too close to tell if one is within that margin. Signs are counted likewise. A percentage is null where the mean size is within the margin. Agreement between methods doesn't show that they're right.", "quantities": [{"quantity": "the polar phase's static permittivity normal to the film", "methods_and_checks": ["DFT, for one domain at 0 K, from structures that the learned potential PET-MAD proposed. Each functional has its own relaxations. Against measurements, the static permittivity of stress-free cells in r²SCAN+rVV10 had errors of −31 to +145% (8 values) in HfO2 and its alloys and −11 to +27% (6 values) in ZrO2 and its alloys."], "members": [{"member": "n = 0 (Zr32O64)", "r²SCAN+rVV10": 26.7, "r²SCAN": 27.6, "PBEsol": 27.4, "LDA": 25.5}, {"member": "n = 1 (Zr31SrO63)", "r²SCAN+rVV10": 27.6, "r²SCAN": 28.5, "PBEsol": 28.4, "LDA": 26.8}, {"member": "n = 2 (Zr30Sr2O62)", "r²SCAN+rVV10": 28.8, "r²SCAN": 29.7, "PBEsol": 29.6, "LDA": 28.3}], "agreement": {"margin": 0.3, "all methods": {"on_each_member's_sign": {"agree": 3, "disagree": 0}, "on_each_pair's_order": {"agree": 3, "disagree": 0}}, "r²SCAN against r²SCAN+rVV10": {"on_each_member's_sign": {"agree": 3, "disagree": 0}, "on_each_pair's_order": {"agree": 3, "disagree": 0}, "mean_difference": 0.9, "mean_absolute_difference_as_percent_of_the_mean_size": 3.2, "mean_absolute_difference_in_changes_between_members_as_percent_of_their_mean_size": 0.0}, "PBEsol against r²SCAN+rVV10": {"on_each_member's_sign": {"agree": 3, "disagree": 0}, "on_each_pair's_order": {"agree": 3, "disagree": 0}, "mean_difference": 0.767, "mean_absolute_difference_as_percent_of_the_mean_size": 2.8, "mean_absolute_difference_in_changes_between_members_as_percent_of_their_mean_size": 4.8}, "LDA against r²SCAN+rVV10": {"on_each_member's_sign": {"agree": 3, "disagree": 0}, "on_each_pair's_order": {"agree": 3, "disagree": 0}, "mean_difference": -0.833, "mean_absolute_difference_as_percent_of_the_mean_size": 3.0, "mean_absolute_difference_in_changes_between_members_as_percent_of_their_mean_size": 33.3}}}, {"quantity": "the polar phase's e33, in C/m²", "methods_and_checks": ["DFT, for one domain at 0 K, from structures that the learned potential PET-MAD proposed. Each functional has its own relaxations. Signs are for an axis along the polarisation, as counted from the fluorite structure. This quantity wasn't checked against measurements in HfO2 or ZrO2."], "members": [{"member": "n = 0 (Zr32O64)", "r²SCAN+rVV10": -1.66, "r²SCAN": -1.49, "PBEsol": -1.57, "LDA": -1.78}, {"member": "n = 1 (Zr31SrO63)", "r²SCAN+rVV10": -1.6, "r²SCAN": -1.4, "PBEsol": -1.49, "LDA": -1.75}, {"member": "n = 2 (Zr30Sr2O62)", "r²SCAN": -1.38, "PBEsol": -1.45, "LDA": -1.73}]}, {"quantity": "the polar phase's d33 with its plane clamped, in pm/V", "methods_and_checks": ["DFT, for one domain at 0 K, from structures that the learned potential PET-MAD proposed. Each functional has its own relaxations. Signs are for an axis along the polarisation, as counted from the fluorite structure. This quantity wasn't checked against measurements in HfO2 or ZrO2."], "members": [{"member": "n = 0 (Zr32O64)", "r²SCAN+rVV10": -4.42, "r²SCAN": -3.91, "PBEsol": -4.3, "LDA": -4.77}, {"member": "n = 1 (Zr31SrO63)", "r²SCAN+rVV10": -4.47, "r²SCAN": -3.85, "PBEsol": -4.27, "LDA": -4.88}, {"member": "n = 2 (Zr30Sr2O62)", "r²SCAN": -4.1, "PBEsol": -4.42, "LDA": -5.06}]}, {"quantity": "the tetragonal phase's static permittivity normal to the film, with its fourfold axis in the film's plane", "methods_and_checks": ["DFT, for one domain at 0 K, from structures that the learned potential PET-MAD proposed. Each functional has its own relaxations. Against measurements, the static permittivity of stress-free cells in r²SCAN+rVV10 had errors of −31 to +145% (8 values) in HfO2 and its alloys and −11 to +27% (6 values) in ZrO2 and its alloys."], "members": [{"member": "n = 0 (Zr32O64)", "r²SCAN+rVV10": 69.7, "r²SCAN": 81.7, "PBEsol": 76.4, "LDA": 58.3}, {"member": "n = 1 (Zr31SrO63)", "note": "In r²SCAN and PBEsol the tetragonal cell has distorted with the cell's own period, and only 44% of the Hf and Zr that could have eight bonds keep them. That can halve its permittivity. The other methods are in a less distorted form.", "r²SCAN+rVV10": 87.6, "r²SCAN": 45.7, "PBEsol": 43.7, "LDA": 59.3}, {"member": "n = 2 (Zr30Sr2O62)", "note": "In r²SCAN+rVV10, r²SCAN and PBEsol the tetragonal cell has distorted with the cell's own period, and only 44% of the Hf and Zr that could have eight bonds keep them. That can halve its permittivity. The other methods are in a less distorted form.", "r²SCAN+rVV10": 44.3, "r²SCAN": 40.9, "PBEsol": 40.9, "LDA": 84.6}], "agreement": {"margin": 0.6, "all methods": {"on_each_member's_sign": {"agree": 3, "disagree": 0}, "on_each_pair's_order": {"agree": 0, "disagree": 3}}, "r²SCAN against r²SCAN+rVV10": {"on_each_member's_sign": {"agree": 3, "disagree": 0}, "on_each_pair's_order": {"agree": 2, "disagree": 1}, "mean_difference": -11.1, "mean_absolute_difference_as_percent_of_the_mean_size": 28.4, "mean_absolute_difference_in_changes_between_members_as_percent_of_their_mean_size": 124.5}, "PBEsol against r²SCAN+rVV10": {"on_each_member's_sign": {"agree": 3, "disagree": 0}, "on_each_pair's_order": {"agree": 2, "disagree": 1}, "mean_difference": -13.5, "mean_absolute_difference_as_percent_of_the_mean_size": 26.8, "mean_absolute_difference_in_changes_between_members_as_percent_of_their_mean_size": 116.9}, "LDA against r²SCAN+rVV10": {"on_each_member's_sign": {"agree": 3, "disagree": 0}, "on_each_pair's_order": {"agree": 1, "disagree": 2}, "mean_difference": 0.2, "mean_absolute_difference_as_percent_of_the_mean_size": 39.7, "mean_absolute_difference_in_changes_between_members_as_percent_of_their_mean_size": 158.4}}}, {"quantity": "the monoclinic phase's static permittivity normal to the film, with its long axis (when stress-free) along the film's normal and its twofold axis in the film's plane", "methods_and_checks": ["DFT, for one domain at 0 K, from structures that the learned potential PET-MAD proposed. Each functional has its own relaxations. Against measurements, the static permittivity of stress-free cells in r²SCAN+rVV10 had errors of −31 to +145% (8 values) in HfO2 and its alloys and −11 to +27% (6 values) in ZrO2 and its alloys."], "members": [{"member": "n = 0 (Zr32O64)", "r²SCAN+rVV10": 16.4, "r²SCAN": 16.8, "PBEsol": 17.0, "LDA": 16.0}, {"member": "n = 1 (Zr31SrO63)", "r²SCAN+rVV10": 16.7, "r²SCAN": 17.1, "PBEsol": 17.3, "LDA": 16.2}, {"member": "n = 2 (Zr30Sr2O62)", "r²SCAN+rVV10": 17.0, "r²SCAN": 17.5, "PBEsol": 17.6, "LDA": 16.5}], "agreement": {"margin": 0.2, "all methods": {"on_each_member's_sign": {"agree": 3, "disagree": 0}, "on_each_pair's_order": {"agree": 2, "disagree": 0, "too_close_to_tell": 1}}, "r²SCAN against r²SCAN+rVV10": {"on_each_member's_sign": {"agree": 3, "disagree": 0}, "on_each_pair's_order": {"agree": 3, "disagree": 0}, "mean_difference": 0.433, "mean_absolute_difference_as_percent_of_the_mean_size": 2.6, "mean_absolute_difference_in_changes_between_members_as_percent_of_their_mean_size": 16.7}, "PBEsol against r²SCAN+rVV10": {"on_each_member's_sign": {"agree": 3, "disagree": 0}, "on_each_pair's_order": {"agree": 3, "disagree": 0}, "mean_difference": 0.6, "mean_absolute_difference_as_percent_of_the_mean_size": 3.6, "mean_absolute_difference_in_changes_between_members_as_percent_of_their_mean_size": 0.0}, "LDA against r²SCAN+rVV10": {"on_each_member's_sign": {"agree": 3, "disagree": 0}, "on_each_pair's_order": {"agree": 2, "disagree": 0, "too_close_to_tell": 1}, "mean_difference": -0.467, "mean_absolute_difference_as_percent_of_the_mean_size": 2.8, "mean_absolute_difference_in_changes_between_members_as_percent_of_their_mean_size": 16.7}}}]}